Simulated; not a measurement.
{"formula": "FeMoO4", "space_group": "C2/m", "property": "surface energy and band edges", "of": {"face": "(0 1 0)", "termination": "2 O (out of 6 O), with Fe at 0.27 Å, half a plane of Mo at 0.89 Å, 4 O (out of 6 O) at 1.85 Å and Fe2Mo2O4 at 3.25 Å beneath it as cut"}, "method": {"name": "r²SCAN+U (U = 2.5 eV on Fe and 2.7 eV on Mo) on a slab", "program": "dft"}, "notes": ["The cut isn't flat, but goes round some atoms.", "The cut breaks 11.3 Fe–O (2.15 to 2.21 Å) bonds per nm², for the two new faces together.", "In the slab, the orbitals that have a U started from the crystal's own filling. The free atoms were slightly shaken. The outer ions' other fillings weren't searched, and one may lie lower.", "The slab is bare and stoichiometric. A learned potential (PET-OMat) chose its cut and starting positions, from which r²SCAN+U relaxed it.", "The remaining notes are on the crystal's structure and ground state.", "In our tests on oxides, the gap in r²SCAN with a U missed measured ones by 0.5 eV on average, and was about as often too wide as too narrow.", "r²SCAN+U can choose the wrong magnetic order, or give one to a crystal that really has none."], "caution": "Some of these results are doubtful; see the notes after them.", "structure": {"cell": {"a": 10.35, "b": 9.374, "c": 7.111, "beta": 106.38}, "sites": [["Fe", "4g", 0, 0.1822, 0], ["Fe", "4i", 0.2042, 0, 0.3569], ["Mo", "4h", 0, 0.2483, 0.5], ["Mo", "4i", 0.2669, 0, 0.8995], ["O", "4i", 0.1406, 0, 0.0371], ["O", "4i", 0.1934, 0, 0.6436], ["O", "8j", 0.0428, 0.153, 0.3041], ["O", "8j", 0.1365, 0.3461, 0.0367], ["O", "8j", 0.139, 0.3549, 0.6068]], "relaxed_in": "r²SCAN+U (U = 2.5 eV on Fe and 2.7 eV on Mo)", "starting_structure": "a calculated one from the Materials Project", "slab": {"atoms": 144, "thickness_A": 14.1, "surface_cell": {"a": 10.35, "b": 14.22, "gamma": 106.4}}}, "values": {"surface_energy_J_per_m2": null, "ionisation_energy_eV": null, "electron_affinity_eV": null}, "ground_state": {"method": "r²SCAN+U", "program": "dft", "energy_above_hull_meV_per_atom": 19, "magnetic_order": "antiferromagnetic"}, "notes_on_the_results": {"notes": ["The slab, or the cell that it's set against, may not have kept the crystal's state of spins and orbitals. So its figures are unreliable, and none is given as a value.", "The remaining notes are on the crystal's structure and ground state.", "Another structure of this formula, one built by analogy with a form of MnMoO₄, in space group P2/c, lies 11 meV per atom below the crystal."], "on_the_method": {"known_error": "None applies, since it gives no value."}}, "run_times": {"this_property": ["The learned potential PET-OMat, first guess at the structure, which DFT may not use (48 atoms): 15 s on 4 vCPUs (AMD EPYC).", "The learned potential PET-OMat, screening and relaxations of candidate slabs, 5 runs: from 7 s (at most 96 atoms) to 14 min (at most 200 atoms, 6 faces) on 16 vCPUs (AMD EPYC), summing to 36 min.", "r²SCAN+U relaxation in a fixed cell, 8 runs (spin-polarised): from 4.2 min (48 atoms, 24 k-points, 9 steps) to 28 min (144 atoms, 4 k-points, cell with vacuum, 12 steps) on 16 vCPUs (AMD EPYC), summing to 95 min.", "r²SCAN+U single point, 9 runs (spin-polarised): from 28 s (48 atoms, 24 k-points) to 8.2 min (144 atoms, 6 k-points, cell with vacuum) on 16 vCPUs (AMD EPYC), summing to 24 min.", "r²SCAN+U single point with band energies, 2 runs (spin-polarised): 21 s (48 atoms, 16 k-points, bands at 1 k-point) and 10 min (144 atoms, 6 k-points, bands at 14 k-points, cell with vacuum) on 16 vCPUs (AMD EPYC).", "HSE06 single point with band energies, 2 runs (48 atoms, 16 k-points, bands at 2 k-points, spin-polarised): 2.0 to 2.2 min each on 32 vCPUs (AMD EPYC).", "PBEsol+U single point (48 atoms, 6 k-points, spin-polarised): 23 s on 4 vCPUs (AMD EPYC).", "PBEsol+U single point (48 atoms, 6 k-points, spin-polarised): 12 s on 16 vCPUs (AMD EPYC).", "PBEsol+U search for the lowest filling of the orbitals (48 atoms, 6 k-points, spin-polarised, light settings): 97 s on one H100 GPU.", "Together these used 47 vCPU-hours and 97 s of an H100.", "These runs were for 4 cuts of its faces together."]}}